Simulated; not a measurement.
{"formula": "PbTcO4F", "space_group": "C2/m", "property": "relaxed structure and formation energy", "method": {"name": "r²SCAN+rVV10", "program": "dft", "known_error": "On layered crystals in our tests, it missed measured formation enthalpies by 0.08 eV per atom and volumes by 1.9% on average. Its competing phases and elements may have used any of our builds. Put on one zero, their energies agreed within 0.13 meV per atom in nine of ten, but about one magnetic run in fifty ended in another state."}, "notes": ["A learned potential took the relaxation's first steps, and DFT finished it. No distortion of lower symmetry was looked for, except any that an order of spins or orbitals brings, so the crystal may be unstable against one.", "The values with spin–orbit coupling rest on a further run, with no atom moved. All the others leave it out. In our tests on four compounds of Pb, formation energies lay 0.12 eV per atom below measured enthalpies on average without the coupling, and 0.03 below with it.", "The hull is built from a list of measured and predicted phases of these elements, in the same method. Most of those were relaxed by a learned potential and then loosely by DFT, which in a few left the potential's cell as it was.", "In our tests the cohesive energies of 22 transition metals missed by 0.4 eV per atom on average, and a compound carries its elements' errors in proportion.", "Without spin–orbit coupling, which lowers free atoms of Tl, Pb, Bi and Po, the cohesive energy is too high.", "The density takes Tc's mass number as 98.", "A label such as O1 counts that element's sites, in the structure's order.", "The formation energy is relative to fcc Pb, hcp Tc, O₂ molecules and F₂ molecules.", "Our list of phases has no other structure of this formula, so none was compared.", "Technetium has no stable isotope, so this crystal is radioactive.", "The gap in r²SCAN+rVV10 is typically 20 to 30% too narrow, by our tests."], "structure": {"cell": {"a": 9.708, "b": 7.811, "c": 7.28, "beta": 104.67}, "sites": [["Pb", "4i", 0.191, 0, 0.123], ["Tc", "4i", 0.3458, 0, 0.7176], ["O", "4i", 0.2339, 0, 0.4952], ["O", "4i", 0.483, 0, 0.2985], ["O", "8j", 0.1822, 0.3232, 0.1538], ["F", "4i", 0.0296, 0, 0.8288]], "relaxed_in": "r²SCAN+rVV10", "before_relaxation": {"source": "a calculated one from the Alexandria database", "space_group": "C2/m", "cell": {"a": 10.24, "b": 7.958, "c": 7.501, "beta": 106.29}, "sites": [["Pb", "4i", 0.1871, 0, 0.1207], ["Tc", "4i", 0.3465, 0, 0.7187], ["O", "4i", 0.2457, 0, 0.4901], ["O", "4i", 0.4844, 0, 0.2777], ["O", "8j", 0.1872, 0.3227, 0.1622], ["F", "4i", 0.0227, 0, 0.8311]]}}, "values": {"formation_energy_eV_per_atom": -1.707, "energy_above_hull_meV_per_atom": 60, "cohesive_energy_eV_per_atom": 4.85, "band_gap_eV": 2.57, "gap_is_direct": false, "least_direct_gap_eV": 2.74, "density_g_per_cm3": 4.83, "volume_Å3_per_atom": 19.07, "magnetic_order": "none", "formation_energy_with_spin_orbit_eV_per_atom": -1.656, "band_gap_with_spin_orbit_eV": 2.54, "least_direct_gap_with_spin_orbit_eV": 2.72, "dimensions_of_bonding": 2, "is_polar": false, "nearest_neighbours_Å": {"Tc–O": 1.7, "Pb–F": 2.26}, "neighbours": {"Pb": "2 F at 2.26 and 2.31 Å and 6 O at 2.54 to 2.96 Å", "Tc": "4 O (1 at 1.70, 1 at 1.71 and 2 at 1.73 Å) [TcO₄ tetrahedron]", "O1": "1 Tc at 1.71 Å and 1 Pb at 2.63 Å (Tc–O–Pb 151°)", "O2": "1 Tc at 1.70 Å and 1 Pb at 2.80 Å (Tc–O–Pb 150°)", "O3": "1 Tc at 1.73 Å and 2 Pb at 2.54 and 2.96 Å", "F": "2 Pb at 2.26 and 2.31 Å (108° apart)"}, "shortest_distances_of_other_pairs_Å": {"Pb–Tc": 3.64, "Pb–Pb": 3.69}, "lowest_mixture_of_other_formulas": [{"formula": "PbTc2O8", "space_group": "P31m", "share_of_atoms": 0.786, "formation_energy_eV_per_atom": -1.542, "structure_is_by_analogy": true}, {"formula": "PbF2", "space_group": "Pnma", "share_of_atoms": 0.214, "formation_energy_eV_per_atom": -2.591, "structure_is_from": "the Materials Project"}], "energy_above_that_mixture_meV_per_atom": 60}, "notes_on_the_results": {"notes": ["Through its 6 O and 2 F, Pb shares edges with 3 Pb and 1 Tc, and corners with 4 Tc. Through its 4 O, Tc shares an edge with 1 Pb, and corners with 4 Pb.", "The strongest bonds, judged by their lengths, form layers, and the shortest contact between those is Pb–O at 2.80 Å.", "No moments survive from a start with parallel spins.", "The band gap is indirect, from a point near k = (0.49, 0, 0.24) to the zone-boundary point k = (1, 0, −0.5). The least direct gap lies at a point near k = (0.59, 0, 0.29). Here k is in the reciprocal axes of the conventional cell."]}, "run_times": {"relaxation_and_ground_state": ["The learned potential PET-MAD, first guess at the structure, which DFT may not use (14 atoms): 15 s on 4 vCPUs (Intel Xeon).", "r²SCAN+rVV10 single point, 2 runs (14 atoms): 5 s (30 k-points) and 27 s (45 k-points, spin-polarised) on 4 vCPUs.", "r²SCAN+rVV10 relaxation, 2 runs (14 atoms): 6 s (144 k-points, 2 steps) and 22 s (45 k-points, 9 steps) on 16 vCPUs.", "r²SCAN+rVV10 single point with band energies, 2 runs (14 atoms, 45 k-points): 9 s (bands at 78 k-points) and 13 s (bands at 26 k-points) on 16 vCPUs (Intel Xeon).", "r²SCAN+rVV10 single point with band energies (14 atoms, 45 k-points, bands at 15 k-points): 17 s on 4 vCPUs (Intel Xeon).", "r²SCAN+rVV10+SOC single point with band energies (14 atoms, 30 k-points, bands at 14 k-points): 14 s on 16 vCPUs (Intel Xeon).", "Together these used 21 vCPU-minutes."]}}